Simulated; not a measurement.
{"formula": "Ti(PO4)F", "space_group": "C2/c", "property": "orbital make-up of the electronic states", "method": {"name": "r²SCAN, with Löwdin's projections of the states", "program": "our DFT code", "known_error": "In our tests on 61 crystals, our DFT code and VASP agreed within 0.05 eV on a centre and 1 point on a share nine times in ten, but another choice of orbitals often changes a share by 10 to 60% of itself, and typically moves a centre by 0.1 eV, or by 0.3 for an early metal's d and 0.7 for a metal's p."}, "notes": ["Our DFT code projects the states on free atoms' orbitals, made orthogonal by Löwdin's method, and our own script averages over energy, so counts and shares are approximate.", "A shell's centre is the mean energy of the middle 80% of its filled states, over all its element's atoms, and its marks are the means around their 10% and 90% points. Its count includes its share of the bonds, so a formally empty shell has one too.", "What a shell has below the lowest energy that is counted, as in the 2s bands of N, O and F, is left out, so its count can be short.", "Energies are from the valence-band top, and states are counted down to −12 eV. A shell may have gaps between its marks, so its centre is a mean and needn't be a level. Weight in a distant band can pull a mark far out, and the centre too.", "The shares of the highest filled and the lowest empty state are means over any states that are degenerate with them. Those within 0.3 eV can differ, since a flatter band nearby can outweigh that state.", "The rest of the states lies in shells that aren't named, such as most elements' outer s, or in no orbital, as between the atoms. Most metals' empty p shells aren't projected on, so their neighbours' counts and shares take in part of that weight.", "The remaining notes are on the crystal's structure and ground state.", "In a wide-gap oxide of Ti, V, Nb, Ta, Mo or W, the gap in r²SCAN is typically 0 to 15% below the measured edge of absorption, by our tests."], "values": {"filled_shells": {"Ti 3d": {"electrons_per_atom": 1.9, "centre_eV": -4.02, "lower_mark_eV": -6.7, "upper_mark_eV": -1.0}, "P 3p": {"electrons_per_atom": 1.0, "centre_eV": -5.03, "lower_mark_eV": -6.1, "upper_mark_eV": -2.2}, "O 2p": {"electrons_per_atom": 4.9, "centre_eV": -2.71, "lower_mark_eV": -6.2, "upper_mark_eV": -0.4}, "F 2p": {"electrons_per_atom": 5.5, "centre_eV": -4.14, "lower_mark_eV": -5.7, "upper_mark_eV": -2.3}}, "shares_within_0.3_eV_of_the_valence_band_top_percent": {"O 2p": 96, "Ti 3d": 2, "F 2p": 1, "the rest": 1}, "shares_within_0.3_eV_of_the_conduction_band_bottom_percent": {"Ti 3d": 83, "O 2p": 11, "F 2p": 2, "P 3p": 1, "the rest": 2}, "shares_of_the_highest_filled_state_percent": {"O 2p": 96, "Ti 3d": 1, "F 2p": 1, "the rest": 2}, "shares_of_the_lowest_empty_state_percent": {"Ti 3d": 87, "O 2p": 9, "P 3p": 3, "the rest": 2}}, "structure": {"cell": {"a": 7.334, "b": 7.122, "c": 7.317, "beta": 118.73}, "sites": [["Ti", "4c", 0.25, 0.25, 0], ["P", "4e", 0, 0.1286, 0.25], ["O", "8f", 0.1034, 0.2539, 0.1567], ["O", "8f", 0.1644, 0.0027, 0.4199], ["F", "4e", 0, 0.6684, 0.25]], "relaxed_in": "r²SCAN", "starting_structure": "a calculated one from the Materials Project"}, "ground_state": {"method": "r²SCAN", "program": "our DFT code", "energy_above_hull_meV_per_atom": 0, "magnetic_order": "none"}, "notes_on_the_results": {"notes": ["The remaining notes are on the crystal's structure and ground state.", "The crystal's relaxation began in space group P-1 with 14 atoms in the primitive cell, and ended within 0.03 Å of the higher symmetry of space group C2/c."]}, "run_times": {"this_property": ["Our DFT code, r²SCAN single point with density of states (14 atoms, 144 k-points, 1,296-point k-mesh for the density of states): 35 s on 16 vCPUs (AMD EPYC)."]}}